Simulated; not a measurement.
{"formula": "Ca2V2O7", "space_group": "C2/m", "property": "point defect", "of": {"defect": "interstitial V"}, "method": {"name": "r²SCAN supercell at one k-point, searched from several starting structures in PBEsol, corrected for its size, and set against HSE06's band edges", "program": "VASP 6.6.1, with our DFT code for the band edges and the permittivity, and pydefect 0.10.1 for the correction"}, "notes": ["Charges from +5 to +1 were calculated, in a supercell of 66 atoms whose images lie 9.9 Å apart. There, at one mean-value k-point, away from Γ, VASP relaxed 25 defect structures with PBEsol, and then, with r²SCAN, the best at each charge that the defect held. A relaxation stops, often at its first step in the second functional, once it is predicted to gain under 4 meV more in the first or 8 meV in the second, and that gain is counted. One that runs out of steps may have up to 50 meV left. The size correction (after Kumagai and Oba) uses a static permittivity of 8.1 to 10.2 by axis.", "Only its likeliest places were calculated, so a lower one may have been missed. Only the nearest neighbours are listed, so longer bonds may be left out.", "The remaining notes are on the crystal's structure and ground state.", "In our tests on thirteen oxides of pentavalent V, the gap in r²SCAN was from 13% narrower than the measured one to 30% wider, and more often wider."], "caution": "Some of these results are doubtful; see the notes after them.", "structure": {"cell": {"a": 7.221, "b": 9.262, "c": 4.951, "beta": 102.31}, "sites": [["Ca", "4g", 0, 0.3054, 0], ["V", "4i", 0.225, 0, 0.4105], ["O", "2c", 0, 0, 0.5], ["O", "4i", 0.3864, 0, 0.7123], ["O", "8j", 0.2408, 0.1503, 0.2227]], "relaxed_in": "r²SCAN", "starting_structure": "a calculated one from the Alexandria database"}, "values": {"stable_charges": null, "transition_levels": null, "formation_energy_with_fermi_level_at_valence_band_top_eV": null, "formation_energy_with_fermi_level_in_mid_gap_eV": null}, "ground_state": {"method": "r²SCAN", "program": "our DFT code", "energy_above_hull_meV_per_atom": 0, "magnetic_order": "none"}, "notes_on_the_results": {"notes": ["The band edges are HSE06's, by our DFT code, 4.8 eV apart. Aligned by the mean electrostatic potential, HSE06's valence-band top lies 0.68 eV below r²SCAN's, and its conduction-band bottom 0.53 eV above r²SCAN's, whose gap is 3.57 eV with the supercell's settings. Unless it is said below, a deep level stays put while those edges move, so its depth changes by that edge's shift.", "The defect's levels aren't settled, since at a charge of +5 the whole cell rearranged. Started from the same rearrangement, the perfect supercell gains nothing that matters in PBEsol, so the rearrangement is the defect's own, and reaches too far for this cell.", "The study goes on without counting those runs of the defect, so none of the numbers below is settled. As the Fermi level rises through the gap, the defect's charge goes from +5 to +4, then +3, then +2, then +1, then 0. (+5/+4) lies 0.34 eV above the valence-band top and 4.44 eV below the conduction-band bottom. (+4/+3) lies 1.83 eV above the valence-band top and 2.95 eV below the conduction-band bottom. (+3/+2) lies 1.98 eV above the valence-band top and 2.80 eV below the conduction-band bottom. (+2/+1) lies 2.54 eV above the valence-band top and 2.24 eV below the conduction-band bottom. (+1/0) isn't settled: at a charge of 0, a further electron may well be held like the one before it, but this method can't show by how much. It isn't known whether the defect can turn negative.", "At a charge of +3, with two unpaired electrons and 76% of the atoms' spin on one V, it has 6 O at 1.91 to 2.06 Å, and 2 V atoms have moved 0.7 Å off their sites. At a charge of +2, with three unpaired electrons and 80% of the atoms' spin on two V, it has 6 O at 1.96 to 2.07 Å. At a charge of +4, with one unpaired electron and 76% of the atoms' spin on one V, it has 3 O at 1.62 to 1.96 Å, and one O atom has moved 1.0 Å off its site. At a charge of +1, with four unpaired electrons and 92% of the atoms' spin on three V, it has 6 O at 2.03 Å. At a charge of +5, it has 5 O at 1.60 to 1.94 Å, and 2 V atoms have moved 0.7 to 1.0 Å away from it.", "Formation energy, not settled: 0.81 eV with the Fermi level in mid-gap (−8.11 eV at the valence-band top and 3.11 eV or less at the conduction-band bottom), under the conditions of growth that favour the defect most, with a chemical potential, counted from the element at 0 K, of −2.32 eV for V, in equilibrium with solid CaV₂O₅ from the Materials Project and solid CaVO₃ from the Materials Project. Under the conditions that favour it least, it costs 4.70 eV more. Where the energy is below zero, the defect would form until it had moved the Fermi level.", "At a charge of +1 the defect can capture a hole from the valence-band top, which frees 2.54 eV. Its luminescence isn't settled, since its levels aren't, so these numbers are only for information. The atoms then move, by 1.9 amu^½ Å in mass-weighted distance, and give 0.66 eV to phonons, so the emission peaks at 1.89 eV. Of that relaxation, 0.35 eV is the correction for the cell's size, mostly for the ions' polarisation beyond it. The motion and its forces are only those within the cell. By the forces that set off that motion, the phonons' mean energy is 75 meV, and so the Huang–Rhys factor is 8.7. That makes the band 0.52 eV wide at half its height in the cold, and 0.55 eV at 300 K. The two states' parabolas cross 1.4 eV up, which is the classical barrier to capture without light. Any error in HSE06's gap passes into these energies.", "At a charge of +5 at least one starting structure didn't settle, or rearranged the whole cell, and is left out. Where V has a partly filled d or f shell, its levels are less sure, since r²SCAN misplaces such a shell. The spin isn't settled, since with no unpaired electrons the charge of +3 lies only about 0.08 eV higher than with two. At a charge of +5 the correction for the cell's size is 4.9 eV. It takes the charge as a point, and hasn't been tested here at so high a charge, so what rests on that state is less sure than usual.", "These further numbers aren't settled. Another state at a charge of +5 isn't counted, since the whole cell rearranged. If it is counted, then by r²SCAN's own states, at +5, +4, +3, +2 and +1, (+5/+4) lies 1.40 eV above the valence-band top."], "on_the_method": {"known_error": "This sort of defect wasn't checked systematically, but donors' levels deeper than 0.1 eV were 0.4 eV from measured ones on average, and anion vacancies' 0.6 eV; formation energies were 0.5 eV off for Schottky and Frenkel pairs, nearly all in halides, and a like calculation of neutral oxygen vacancies was 0.8 eV off."}}, "run_times": {"this_property": ["Our DFT code, r²SCAN single point (11 atoms, 60 k-points): 8 s on 4 vCPUs (AMD EPYC).", "Our DFT code, HSE06 single point with band energies (11 atoms, 36 k-points, bands at 4 k-points): 43 s on 16 vCPUs (AMD EPYC).", "Our DFT code, r²SCAN single point with band energies (11 atoms, 135 k-points, bands at 4 k-points): 10 s on 4 vCPUs (AMD EPYC).", "Our DFT code, r²SCAN DFPT Γ-point phonons, permittivity and Born charges with their ground state (11 atoms, 60 k-points, further k-points of its own for the field's response): 19 s on 16 vCPUs (AMD EPYC).", "pydefect, finite-size charge corrections, 35 runs: 2 to 4 s each on 4 vCPUs, summing to 84 s.", "Its runs, timed or not, include those on the perfect crystal, and any on an element, but not those behind its hull of competing phases."]}}